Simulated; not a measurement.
{"step": "AlHBr2* → AlBr2* + H*", "face": "Al₃Ta(110)", "about": "Part of a network of reactions for the thermal atomic layer deposition of Al3Ta on itself. The slab was cut from the crystal at rev-vdW-DF2's lattice (a = 3.846, c = 8.550 Å), and is 8.1 Å thick, with its lowest 57% of atoms held and Al outermost. In rev-vdW-DF2 it had the lowest surface energy of 23 endings of 9 low-index faces that aren't polar, each in its smallest cell, at chemical potentials midway between those of the film's equilibria with its two neighbouring solids. In rev-vdW-DF2's tests of this slab with Cl, CO and an adatom, a finer k-mesh than the energies' moved an energy of adsorption by up to 0.01 eV (0.7%), a wider cell (where the site was the same) by 0.01 eV (0.6%), and more held layers by 0.04 eV (2.3%), where the percentages are of those energies' mean size.", "method": "Plane-wave PAW DFT in our DFT code. rev-vdW-DF2 made the structures and vibrations, from starts that learned potentials proposed, and r²SCAN+rVV10, optB88-vdW and RPBE are single points on those structures. optB88-vdW is close kin to rev-vdW-DF2, so their agreement shows little, and RPBE has no dispersion, so it binds large fragments too weakly. A star marks what is adsorbed. Each fragment is alone in its cell on a clean face, where a film that grows is crowded and rough. Energies are electronic, with no zero-point energy unless they say so. The slab is Al66Ta18, with its lowest 48 atoms held, in a cell of 1.40 nm² by 25 Å, with a dipole correction. Its k-mesh is 2×2 shifted for structures and 3×3 for energies, which are extrapolated from a Gaussian smearing of 0.2 eV. Each energy had a search for lower electronic states. rev-vdW-DF2's also tested for a magnet, and the other methods have spin only where it found one. Wavenumbers are with the slab held still, so by the reduced mass the stretch of a bond to one of its atoms is too low, by up to about half where that atom is much the lighter. Reactants and products are each at their lowest found, and apart, from runs that aren't among those timed here. Free molecules and solids were relaxed in rev-vdW-DF2 too, in cells and meshes of their own, and each method has one cutoff for them and the slab. Atoms count as bonded within 1.22 times the sum of their covalent radii plus 0.1 Å, and hollows of different stacking aren't told apart.", "search": "The learned potential PET-MAD began 18 scans and 40 guesses with the bonds half made, and refined the lowest, which it also tried at 24 other places. Another learned potential climbed from 32 copies of the lowest tops. DFT tried 4 of the lowest paths, and a lower one may exist. Moves between sites and conformers are taken to be faster than the step. One calculator jumped between all these structures, which is the likely cause of any warning on its trajectory's energy.", "known_errors": ["Against 15 barriers of small molecules on Ru, Rh, Ir and NiAl, derived from measurements (three are those of functionals that match molecular beams, one of them RPBE), the mean absolute error was 0.41 eV (46% of the mean size) in rev-vdW-DF2, 0.50 (55%) in r²SCAN+rVV10, 0.35 (39%) in optB88-vdW and 0.16 (18%) in RPBE. On average rev-vdW-DF2 put the 7 from the gas 0.56 eV (77%) too low, the 5 splittings on the surface 0.29 eV (31%) too low and the 3 recombinations 0.28 eV (22%) too high. In rev-vdW-DF2, 29 differences between them of over 0.2 eV (0.87 on average) were 58% off, and 86% had the right sign. So rev-vdW-DF2 missed our pass mark (0.2 eV and 25%, with differences under 50% off and 85% right in sign). RPBE met it. Trends between faces are barely tested. No measured case had a halogen, a precursor or a large ligand, or was on Mo or a silicide.", "In all 26 whole reactions that were checked against tabulated enthalpies (of metal halides, carbonyls and RuO₄), all four methods put the way from the gaseous precursor to the film too far uphill, by a mean 1.6 to 1.9 eV a molecule (47% to 57% of the mean size). Their spread doesn't show this error, and how it's shared among the steps is unknown.", "A random 162 steps were searched again on PET-MAD alone, about three times as hard and from another seed. In rev-vdW-DF2 its top was over 0.1 eV lower (about 14% of a typical barrier) in 24, and that much higher in 11. Only 10 of the lower ones were converged saddles that lead to the products, and those were at most 0.5 eV lower.", "As a test of the program alone, VASP made r²SCAN+rVV10 single points on the same structures for 1099 steps of smaller fragments without spin. Its barriers differed from our DFT code's by a mean 0.004 eV (0.6% of their mean size), and by at most 0.03."], "outcome": "The top is a saddle that was converged on DFT's forces, with a negative curvature along its mode. DFT relaxations from its two sides gave the structures before and after it. Those could stop at 0.05 eV/Å, so either may be a shelf and no true minimum.", "top_above_the_reactants_eV": {"rev-vdW-DF2": 0.56, "r²SCAN+rVV10": 0.62, "optB88-vdW": 0.57, "RPBE": 0.55, "range": "0.07 eV, 12% of their mean size (0.06 eV without RPBE)"}, "top_above_the_free_molecule_eV": {"rev-vdW-DF2": -1.79, "r²SCAN+rVV10": -1.92, "optB88-vdW": -1.73, "RPBE": -1.06, "range": "0.86 eV, 53% of their mean size (0.19 eV without RPBE)", "signs": "agree"}, "reaction_energy_eV": {"rev-vdW-DF2": 0.68, "r²SCAN+rVV10": 0.76, "optB88-vdW": 0.7, "RPBE": 0.65, "range": "0.11 eV, 16% of their mean size (0.08 eV without RPBE)", "signs": "agree"}, "rates": {"about": "By transition-state theory, at kT/h over the highest in free energy of the top and the two sides, with no tunnelling, diffusion or count of equivalent paths. Where two fragments meet, a constant is per site, and is to be multiplied by both coverages. The adsorbate's atoms vibrate harmonically on a rigid slab, with imaginary modes and those under 50 cm⁻¹ raised to that, which understates the entropy of what is loosely bound.", "°C": [200, 300, 400], "forward": {"rev-vdW-DF2_zero_point_change_to_the_top_eV": -0.06, "rev-vdW-DF2_prefactor_over_the_top_at_300_°C_per_s": "1.5e+13", "log10_rate_constant_per_s": {"rev-vdW-DF2": [6.4, 7.7, 8.7], "r²SCAN+rVV10": [5.6, 7.1, 8.1], "optB88-vdW": [6.3, 7.6, 8.6], "RPBE": [6.8, 8.0, 8.9], "range": [1.2, 0.9, 0.8], "range_without_RPBE": [0.8, 0.6, 0.6]}}, "backward": "In every method its free energy only falls, so it's at the theory's ceiling of kT/h, about 1e13 per s.", "from_the_gas": {"about": "Of an ideal gas that is trapped at every collision, and then either leaves or takes this step, on 15 sites a nm².", "collisions_per_site_and_s_at_10_Pa": [5900.0, 5400.0, 4900.0], "log10_chance_per_collision": {"rev-vdW-DF2": [0.0, 0.0, 0.0], "r²SCAN+rVV10": [0.0, 0.0, 0.0], "optB88-vdW": [0.0, 0.0, 0.0], "RPBE": [0.0, 0.0, 0.0], "range": [0.0, 0.0, 0.0], "range_without_RPBE": [0.0, 0.0, 0.0]}}}, "in_rev-vdW-DF2": {"apart": {"AlHBr2*": "Al to 3 Al and 1 Ta; Br to 1 Al (×2); H to 1 Al", "AlBr2*": "Al to 4 Al and 1 Ta; Br to 1 Al (×2)", "H*": "H to 2 Al"}, "along_the_path": {"before": {"eV_against_the_top_on_the_structures_mesh": -0.54, "parting_Al1–H4_Å": 1.77, "bonded": "Al to 3 Al and 1 Ta; Br to 1 Al (×2); H to 1 Al"}, "top": {"eV_against_the_top_on_the_structures_mesh": 0.0, "parting_Al1–H4_Å": 2.6, "bonded": "Al to 4 Al and 1 Ta; Br to 1 Al; H to 1 Al"}, "after": {"eV_against_the_top_on_the_structures_mesh": -0.04, "parting_Al1–H4_Å": 2.84, "bonded": "Al to 4 Al and 1 Ta; Br to 1 Al; H to 2 Al"}}, "at_the_top": {"bonds_to_the_slab_Å": {"Al1–Ta(s)": [2.62], "Al1–Al(s)": [2.87, 2.9, 2.95, 2.96], "Br3–Al(s)": [2.7], "H4–Al(s)": [1.69]}, "own_bonds_Å": {"Al1–Br2": 2.34, "Al1–Br3": 2.43}, "bader_charge_e": -1.17, "bader_charges_e": {"Al1": 1.19, "Br2": -0.76, "Br3": -0.8, "H4": -0.79}, "work_function_eV": {"clean": 4.01, "with_it": 4.39}, "d_band_centre_of_the_bonded_atoms_when_clean_eV": 0.47, "largest_move_of_a_slab_atom_Å": 0.17, "wavenumbers_cm-1": "356i 28 35 41 76 93 130 159 323 384 594 1465", "structure_Å": "Al1 0.00 0.00 1.37; Br2 -1.57 -0.81 2.91; Br3 1.44 1.47 2.67; H4 0.44 -2.56 1.41; Ta(s) 0.08 0.00 -1.24; Al(s) 1.50 -2.24 0.14; Al(s) -1.30 2.17 -0.05; Al(s) -1.26 -2.20 0.04; Al(s) 1.51 2.17 0.07"}}, "notes": ["No barrier was sought between the gas and its adsorbed state.", "In rev-vdW-DF2, r²SCAN+rVV10, optB88-vdW, RPBE the top lies below the reactants or the products, so the barrier is only the rise to the higher of those."], "run_times": ["a search for a fragment's poses with the learned potential PET-MAD (88 atoms): 440 s on 16 vCPUs (Intel Xeon).", "a search for a step's saddles with the learned potential PET-MAD (88 atoms): 461 s on 16 vCPUs (Intel Xeon).", "rev-vdW-DF2 search for a saddle and its ends in our DFT code, with the learned potential PET-MAD choosing the steps, 2 runs (88 atoms): 256 to 523 s each on 16 vCPUs (AMD EPYC).", "rev-vdW-DF2 relaxation of a slab in our DFT code (84 atoms): 35 s on 16 vCPUs (AMD EPYC).", "rev-vdW-DF2 single point on a slab in our DFT code, with a search for lower electronic states, 3 runs (84 to 88 atoms): 18 to 240 s each on 16 vCPUs (AMD EPYC).", "r²SCAN+rVV10 single point on a slab in our DFT code, with a search for lower electronic states, 2 runs (84 to 88 atoms): 126 to 490 s each on 16 vCPUs (AMD EPYC).", "optB88-vdW single point on a slab in our DFT code, with a search for lower electronic states, 2 runs (84 to 88 atoms): 29 to 196 s each on 16 vCPUs (AMD EPYC, Intel Xeon).", "RPBE single point on a slab in our DFT code, with a search for lower electronic states, 2 runs (84 to 88 atoms): 28 to 174 s each on 16 vCPUs (AMD EPYC, Intel Xeon).", "searches for saddles and their ends with a learned potential, and not DFT (88 atoms): 5 s on one shared H100.", "rev-vdW-DF2 force constants of an adsorbate by finite differences in our DFT code (88 atoms): 446 s on 16 vCPUs (Intel Xeon)."]}